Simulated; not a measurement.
{"formula": "CsCdRuBr6", "space_group": "C2", "property": "Bader charges", "method": {"name": "r²SCAN+rVV10, with Bader's analysis of the density", "program": "our DFT code", "known_error": "In our tests on over 100 crystals, our DFT code's and VASP's mean charges of an element differed by 0.01 e in the median, and by about 0.3 e at most, in perchlorates, where our DFT code's match a calculation with all the electrons."}, "notes": ["A Bader charge is not an oxidation state: in a salt it's usually smaller, and in an alloy it also counts how the atoms share the space.", "Our own script averages the atoms' charges, and gives any maximum of the density on a bond between two like atoms of a non-metal or metalloid to those atoms.", "The remaining notes are on the crystal's structure and ground state.", "Without a U, the gap in r²SCAN+rVV10 of a compound with moments on an open d shell can be several times too narrow.", "r²SCAN+rVV10 can choose the wrong magnetic order, or give one to a crystal that really has none."], "caution": "The crystal's structure or ground state is in some doubt; see the notes after the results.", "structure": {"cell": {"a": 17.412, "b": 11.737, "c": 6.879, "beta": 112.81}, "sites": [["Cs", "2a", 0, 0, 0], ["Cs", "2b", 0, 0.4771, 0.5], ["Cd", "4c", 0.2469, 0.8202, 0.7284], ["Ru", "4c", 0.2488, 0.1556, 0.7635], ["Br", "4c", 0.154, 0.292, 0.8465], ["Br", "4c", 0.1557, 0.1673, 0.38], ["Br", "4c", 0.1574, 0.6612, 0.8495], ["Br", "4c", 0.1581, 0.5074, 0.2941], ["Br", "4c", 0.1591, 0.9971, 0.8036], ["Br", "4c", 0.1617, 0.8084, 0.2992]], "relaxed_in": "r²SCAN+rVV10", "starting_structure": "a calculated one from the Alexandria database"}, "values": {"mean_charges_e": {"Cs": 0.87, "Cd": 1.07, "Ru": 0.97, "Br": -0.49}, "mean_basin_volumes_Å3": {"Cs": 39.6, "Cd": 17.1, "Ru": 14.8, "Br": 36.4}}, "ground_state": {"method": "r²SCAN+rVV10", "program": "our DFT code", "energy_above_hull_meV_per_atom": 70, "magnetic_order": "ferromagnetic", "kind_of_order_is_decided_in_this_method": false}, "notes_on_the_results": {"notes": ["The basins leave out 11% of the cell, where the density is under 0.001 electrons per bohr³.", "The remaining notes are on the crystal's structure and ground state.", "The crystal's relaxation began in space group P312 with 9 atoms in the primitive cell, and didn't keep that symmetry.", "The ground state leaves out spin–orbit coupling, which is strong on Ru, and can change or remove the moments, and with them the order and any gap."]}, "run_times": {"this_property": ["Our DFT code, r²SCAN+rVV10 single point with Bader charges (36 atoms, 48 k-points, spin-polarised): 7.7 min on 16 vCPUs (Intel Xeon)."]}}